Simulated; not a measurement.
{"fragment": "AlH3Br", "formula": "AlH3Br", "face": "Al₃Sc(111)", "about": "Part of a network of reactions for the thermal atomic layer deposition of Al3Sc on itself. The slab was cut from the crystal at rev-vdW-DF2's lattice (a = 4.094 Å), and is 7.3 Å thick, with its lowest 50% of atoms held and Al and Sc outermost. In rev-vdW-DF2 it had the lowest surface energy of 9 endings of 5 low-index faces that aren't polar, each in its smallest cell, at chemical potentials midway between those of the film's equilibria with its two neighbouring solids. In rev-vdW-DF2's tests of this slab with Cl, CO and an adatom, a finer k-mesh than the energies' moved an energy of adsorption by up to 0.03 eV (2.3%), a wider cell (where the site was the same) by 0.04 eV (2.8%), and more held layers by 0.11 eV (7.6%), where the percentages are of those energies' mean size.", "method": "Plane-wave PAW DFT. rev-vdW-DF2 made the structures and vibrations, from starts that learned potentials proposed, and r²SCAN+rVV10, optB88-vdW and RPBE are single points on those structures. optB88-vdW is close kin to rev-vdW-DF2, so their agreement shows little, and RPBE has no dispersion, so it binds large fragments too weakly. A star marks what is adsorbed. Each fragment is alone in its cell on a clean face, where a film that grows is crowded and rough. Energies are electronic, with no zero-point energy unless they say so. The slab is Al48Sc16, with its lowest 32 atoms held, in a cell of 1.16 nm² by 25 Å, with a dipole correction. Its k-mesh is 2×2 shifted for structures and 3×3 shifted for energies, which are extrapolated from a Gaussian smearing of 0.2 eV. Each energy had a search for lower electronic states. rev-vdW-DF2's also tested for a magnet, and the other methods have spin only where it found one. Free molecules and solids were relaxed in rev-vdW-DF2 too, in cells and meshes of their own, and each method has one cutoff for them and the slab. Atoms count as bonded within 1.22 times the sum of their covalent radii plus 0.1 Å, and hollows of different stacking aren't told apart. Wavenumbers are with the slab held still, so by the reduced mass the stretch of a bond to one of its atoms is too low, by up to about half where that atom is much the lighter.", "search": "The learned potential PET-MAD relaxed 40 starts, which were made by docking it at random sites. It then tried 16 changes to the lowest. Another learned potential relaxed 96 more starts. DFT relaxed 6 of the proposed structures.", "known_errors": ["Against 9 binding energies of H, O and small molecules on Ru, Rh and Ir, derived from measurements, the mean absolute error was 0.33 eV (29% of the mean size) in rev-vdW-DF2, 0.49 (43%) in r²SCAN+rVV10, 0.33 (29%) in optB88-vdW and 0.29 (25%) in RPBE. In rev-vdW-DF2, all of them were too strong. RPBE's error is mostly that of NH₃ and two alkanes, which it binds too weakly or not at all. In rev-vdW-DF2, 7 differences between them of over 0.2 eV (0.61 on average) were 25% off, and 100% had the right sign. So rev-vdW-DF2 missed our pass mark (0.2 eV and 25%, with differences under 50% off and 85% right in sign). Trends between faces are barely tested. No measured case had a halogen, a precursor or a large ligand, or was on Mo or a compound.", "In all 26 whole reactions that were checked against tabulated enthalpies (of metal halides, carbonyls and RuO₄), all four methods put the way from the gaseous precursor to the film too far uphill, by a mean 1.6 to 1.9 eV a molecule (47% to 57% of the mean size). Their spread doesn't show this error, and how it's shared among the steps is unknown.", "A random 75 early fragments were searched again, about three times as hard and from another seed. In rev-vdW-DF2 that found a state over 0.1 eV lower (3% of a mean formation energy) in 6 of them, by at most 0.8 eV. The larger ones among them had had about 50 to 65 starts on PET-MAD, where later ones have 112."], "first_starts_that_became_something_else_on_PET-MAD": {"AlH2Br* + H*": 21, "AlH3* + Br*": 3, "Al* + Br* + 3 H*": 1, "AlHBr* + 2 H*": 1}, "formation_energy_eV": {"reaction": "Al(solid) + HBr(g) + H2(g) → AlH3Br*", "rev-vdW-DF2": -1.9, "r²SCAN+rVV10": -1.96, "optB88-vdW": -2.15, "RPBE": -1.23, "range": "0.92 eV, 51% of their mean size (0.25 eV without RPBE)", "signs": "agree"}, "in_rev-vdW-DF2": {"bonded": "Al to 1 Sc; H to 1 Sc; H to 1 Al and 1 Sc", "bonds_to_the_slab_Å": {"Al1–Sc(s)": [2.94], "H4–Sc(s)": [2.05], "H5–Al(s)": [1.92], "H5–Sc(s)": [2.05]}, "own_bonds_Å": {"Al1–Br2": 2.3, "Al1–H3": 1.58, "Al1–H4": 1.66, "Al1–H5": 1.81}, "bader_charge_e": -0.94, "bader_charges_e": {"Al1": 2.19, "Br2": -0.79, "H3": -0.7, "H4": -0.74, "H5": -0.9}, "work_function_eV": {"clean": 4.43, "with_it": 4.87}, "d_band_centre_of_the_bonded_atoms_when_clean_eV": 1.95, "largest_move_of_a_slab_atom_Å": 0.17, "wavenumbers_cm-1": "14 23 59 83 191 366 391 503 516 615 967 1065 1214 1583 1902", "poses_and_their_eV_above_it_on_the_structures_mesh": [["Al to 1 Sc; H to 1 Sc; H to 1 Al and 1 Sc", 0.0], ["Al to 2 Al and 1 Sc; H to 1 Al (×2); H to 1 Sc", 0.04], ["Al to 3 Al; H to 1 Al and 1 Sc (×2); H to 1 Sc", 0.28]], "structure_Å": "Al1 0.00 0.00 2.63; Br2 -0.03 2.09 3.60; H3 0.87 -1.11 3.34; H4 -1.44 -0.42 1.91; H5 0.53 0.46 0.96; Sc(s) -1.08 -0.25 -0.10; Al(s) 1.86 -0.38 -0.13"}, "doubts": ["Some of these results are doubtful; see the notes after them."], "notes_on_the_results": {"doubts": ["In DFT 3 of its 6 starts didn't stay whole, and the lowest of those became AlH3* + Br*, so this minimum may be a high and short-lived one, whose energy is no guide to how strongly the face binds it."]}, "run_times": ["a search for a fragment's poses with the learned potential PET-MAD (69 atoms): 225 s on 16 vCPUs (AMD EPYC).", "relaxations with a learned potential, and not DFT (69 atoms): 18 s on one shared H100.", "rev-vdW-DF2 relaxation of a slab, 7 runs (64 to 69 atoms): 17 to 313 s each on 16 vCPUs (AMD EPYC, Intel Xeon).", "rev-vdW-DF2 single point on a slab, with a search for lower electronic states, 4 runs (64 to 69 atoms): 14 to 140 s each on 16 vCPUs (AMD EPYC).", "r²SCAN+rVV10 single point on a slab, with a search for lower electronic states, 2 runs (64 to 69 atoms): 59 to 108 s each on 16 vCPUs (AMD EPYC).", "optB88-vdW single point on a slab, with a search for lower electronic states, 2 runs (64 to 69 atoms): 23 to 25 s each on 16 vCPUs (AMD EPYC).", "RPBE single point on a slab, with a search for lower electronic states, 2 runs (64 to 69 atoms): 12 to 22 s each on 16 vCPUs (AMD EPYC).", "rev-vdW-DF2 force constants of an adsorbate by finite differences in the DFT code (69 atoms): 480 s on 16 vCPUs (AMD EPYC)."]}